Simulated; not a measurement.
{"formula": "ZnTeO4", "space_group": "C2/c", "property": "Bader charges", "method": {"name": "r²SCAN, with Bader's analysis of the density", "program": "our DFT code", "known_error": "In our tests on over 100 crystals, our DFT code's and VASP's mean charges of an element differed by 0.01 e in the median, and by about 0.3 e at most, in perchlorates, where our DFT code's match a calculation with all the electrons."}, "notes": ["Sites are numbered by element in the order of the structure's list, and are given only where an element's atoms differ by 0.05 e or more.", "A Bader charge is not an oxidation state: in a salt it's usually smaller, and in an alloy it also counts how the atoms share the space.", "Our own script averages the atoms' charges, and gives any maximum of the density on a bond between two like atoms of a non-metal or metalloid to those atoms.", "The values leave out spin–orbit coupling.", "The remaining notes are on the crystal's structure and ground state.", "The gap of an oxide of Zn, Cd, In or tetravalent Sn in r²SCAN is often half the real one."], "values": {"mean_charges_e": {"Zn": 1.41, "Te": 3.4, "O": -1.2}, "charges_of_unlike_sites_e": {"O1": -1.24, "O2": -1.17}, "mean_basin_volumes_Å3": {"Zn": 10.8, "Te": 8.8, "O": 15.0}}, "structure": {"cell": {"a": 6.039, "b": 11.619, "c": 5.019, "beta": 115.07}, "sites": [["Zn", "4e", 0, 0.2476, 0.25], ["Te", "4e", 0, 0.9275, 0.25], ["O", "8f", 0.182, 0.1874, 0.669], ["O", "8f", 0.1953, 0.0515, 0.1674]], "relaxed_in": "r²SCAN", "starting_structure": "a calculated one from the Alexandria database"}, "ground_state": {"method": "r²SCAN", "program": "our DFT code", "energy_above_hull_meV_per_atom": 86, "magnetic_order": "none"}, "notes_on_the_results": {"notes": ["The remaining notes are on the crystal's structure and ground state.", "The crystal lies 86 meV per atom above another structure of this formula, one built by analogy with a form of CuTeO₄, in space group Pbcn."]}, "run_times": {"this_property": ["Our DFT code, r²SCAN single point with Bader charges (12 atoms, 240 k-points): 25 s on 4 vCPUs (AMD EPYC)."]}}